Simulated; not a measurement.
{"formula": "CuP2", "space_group": "P2_1/c", "property": "a calculation that gave no result", "of": "the paramagnet's gap, local moments and mass enhancement, from its d electrons' repulsion", "method": {"name": "DFT+DMFT, starting from the crystal as relaxed in r²SCAN", "program": "Quantum ESPRESSO 7.5", "settings": {"double_counting": "fixed", "bands": "pbesol", "kelvin": 600, "anion_u": true}, "in_general": "Dynamical mean-field theory solves open d shells' density–density repulsion by quantum Monte Carlo, without magnetic order, spin–orbit coupling or correlations between atoms. It starts from DFT, with a fixed U lowering anions' p levels. U is from linear response (±0.5 eV), and J 70% of the atom's. Gaps are mostly within 1 eV of measurement (Fe₂O₃'s is nearly doubled), γ within about threefold. Some Mott insulators stay metallic. This calculation starts from PBEsol's bands. In our tests its gaps on r²SCAN's and PBEsol's bands differed by up to about 0.8 eV, either way. On r²SCAN's its γ was lower in 9 of 10 metals, typically by 15%, and so further below measurement in 8. On r²SCAN's bands over a third of the high-spin oxides of Mn, Fe and Co didn't settle, and so got no values. On PBEsol's, the fluoride MnF₂'s gap is 2 to 4 eV too narrow. Quantum ESPRESSO gives the bands and U. TRIQS gives the orbitals and lattice sums, and w2dynamics the Monte Carlo, which TRIQS repeats. Our own scripts run the loop, fit the self-energy, and derive gaps, masses and γ."}, "notes": ["Its times may leave out other runs that it had begun."], "structure": {"cell": {"a": 5.769, "b": 4.793, "c": 7.506, "beta": 112.53}, "sites": [["Cu", "4e", 0.1459, 0.0398, 0.42], ["P", "4e", 0.2448, 0.7202, 0.6996], ["P", "4e", 0.4072, 0.1164, 0.0807]], "relaxed_in": "r²SCAN", "starting_structure": "a measured one from the Crystallography Open Database"}, "notes_on_the_results": {"notes": ["In PBEsol without spin, the d shell of Cu has under 0.25 states in the nearest 1.5 eV of the filled bands or of the empty ones. That is this method's cut-off, so it finds no open shell to correlate."]}, "run_times": {"this_calculation": ["Quantum ESPRESSO, PBEsol ground state with its orbital projections (12 atoms): 39 s on 16 vCPUs (AMD EPYC)."]}}